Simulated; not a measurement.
{"material": "amorphous Sb₂₅Ag₇Ge₇Se₆₁", "nominal_atomic_percent": {"Ag": 7.0, "Ge": 7.0, "Sb": 25.0, "Se": 61.0}, "how_its_cells_were_made": "The learned potential PET-MAD-S 1.6 cooled 6 melts of about 100 atoms (starting temperature 1100 to 1200 K) at 8.5 to 9.5 K/ps, under 1 GPa and with its pressure corrected to DFT's, to 45% of their starting temperature, and then to 300 K in a few ps. VASP, in r²SCAN+rVV10 without spin, then relaxed each glass's atoms and volume at 0 K. The melts were cooled under a load, which was chosen to bring six trial glasses near their measured densities. So fast a quench leaves more disorder than a real glass has, and the composition may really crystallise or unmix.", "cells": 6, "density": {"method": "The volume that VASP's r²SCAN+rVV10 gave after the learned potential's quench.", "known_error": "It was about 4% under the measured density in 32 chalcogenide glasses and films.", "g_per_cm3": 5.2}, "thermal_conductivity": {"method": "Calculated by the harmonic theory of Allen and Feldman, in r²SCAN+rVV10 without spin, by our plane-wave PAW DFT code. That relaxed each cell's atoms again at its volume, to 0.003 eV/Å, and found its force constants by perturbation theory, at 420 eV and Γ. They were interpolated to 4×4×4 wavevectors, with the long-ranged forces of the Born charges. Those forces are left out in cells 1 and 5, where the filled and empty levels at that k-point, which may be a defect's, lie within 0.5 eV, and the levels there are smeared by 0.05 eV. A mode's diffusivity sums its couplings to the others by the heat flux, and we gave that sum's delta function a Gaussian's standard deviation of 0.34 to 0.36 meV, which is four spacings of the lower half of the modes. The modes have Bose–Einstein statistics, and the structure is frozen at every temperature. Anharmonicity, the long free paths of sound waves, any electrons' heat and a film's interfaces are left out.", "known_error": "It usually reads low, and it failed its check on changes. For about 35 chalcogenide glasses and films at room temperature, it gave a median of about 0.75 of the measured value, and 0.6 to 1.15 for eight in ten. Most bulk selenides read about 0.7, as did Ge₂Sb₂Te₅, the best-measured film, while one laboratory's films and two Te-rich glasses mostly read high. It followed the changes among bulk Ge–Ga–Se glasses, but among like tellurides it did worse than assuming none. Other temperatures are unchecked, and many such glasses soften or crystallise below 600 K.", "numerical_tests": "In tests on about ten chalcogenide cells, another k-point moved the value at 300 K by up to 4%, and the recommended 500 eV by about 1% at most. Leaving out the Born charges' forces lowered it by 2 to 6%. VASP's force constants, with our own sum, gave 7% more in one cell. Twice the atoms moved GeSe₂'s by −1 ± 3%.", "cautions": ["Some of these results are doubtful; see the notes after them."], "at_300_k_w_per_m_k": 0.166, "its_standard_error_over_the_cells": 0.003, "by_cell_at_300_k_w_per_m_k": {"1": 0.16, "2": 0.168, "3": 0.175, "4": 0.163, "5": 0.169, "6": 0.159}, "thermal_diffusivity_at_300_k_mm2_per_s": 0.121, "by_temperature_w_per_m_k": {"100 K": 0.15, "150 K": 0.159, "200 K": 0.163, "250 K": 0.165, "300 K": 0.166, "400 K": 0.167, "500 K": 0.167, "600 K": 0.168}, "notes_on_the_results": {"cautions": ["In cell 4, some interpolated modes away from Γ are imaginary, and are left out."]}}, "minimum_thermal_conductivity": {"method": "Cahill and Pohl's formula, for comparison, with the speeds of sound from Voigt's averages of VASP's r²SCAN+rVV10 elastic constants. For those a learned potential proposed how the ions follow a strain.", "known_error": "It reads high. For about 35 chalcogenides, the value at 300 K was a median 1.3 times the measured one, and 1.1 to 2.1 for eight in ten. Such cells' Young's moduli average about 14% under the measured ones, so the speeds are probably a little low.", "longitudinal_and_transverse_speeds_km_per_s": [2.31, 1.18], "at_300_k_w_per_m_k": 0.27, "at_high_temperature_w_per_m_k": 0.27}, "thermodynamics": {"method": "Our harmonic sums over the same r²SCAN+rVV10 modes of our DFT code, at constant volume.", "known_error": "They weren't checked against measurements. They leave out anharmonicity, expansion, the glass transition and the configurational entropy.", "heat_capacity_j_per_g_k": {"100 K": 0.206, "150 K": 0.237, "200 K": 0.251, "250 K": 0.259, "300 K": 0.263, "400 K": 0.267, "500 K": 0.27, "600 K": 0.271}, "vibrational_entropy_at_300_k_j_per_k_and_mole_of_atoms": 44.6, "zero_point_energy_mev_per_atom": 22.8}, "vibrations": {"method": "Our sums over the same harmonic r²SCAN+rVV10 modes and Allen–Feldman diffusivities of our DFT code, with the cells pooled. A participation ratio is 1 where all atoms share a mode's energy equally.", "known_error": "They weren't checked against measurements. In four cells of various glasses, VASP's wavenumbers agreed within about 5 cm⁻¹ (root mean square). So small a cell describes the lowest band poorly, and overstates a localised mode's participation ratio.", "columns": ["per cent of the modes", "their mean diffusivity in mm²/s", "per cent of the conductivity at 300 K", "their mean participation ratio at Γ", "per cent of the infrared intensity at Γ, by the Born charges of cells 2, 3, 4 and 6"], "by_wavenumber_per_cm": {"0 to 20": [3.0, 0.426, 11.1, 0.34, 0.4], "20 to 40": [10.2, 0.261, 22.8, 0.39, 1.8], "40 to 60": [12.3, 0.195, 20.4, 0.46, 3.7], "60 to 80": [11.8, 0.159, 16.0, 0.46, 6.4], "80 to 100": [10.6, 0.12, 10.8, 0.42, 8.0], "100 to 120": [8.1, 0.078, 5.3, 0.31, 8.5], "120 to 140": [5.5, 0.052, 2.4, 0.18, 7.8], "140 to 160": [4.7, 0.045, 1.8, 0.13, 11.9], "160 to 180": [6.2, 0.058, 2.9, 0.17, 14.9], "180 to 200": [8.3, 0.053, 3.5, 0.22, 12.3], "200 to 220": [7.5, 0.034, 2.0, 0.17, 7.2], "220 to 240": [3.6, 0.019, 0.5, 0.09, 3.8], "240 to 260": [2.6, 0.01, 0.2, 0.06, 4.0], "260 to 280": [3.1, 0.007, 0.2, 0.04, 4.3], "280 to 300": [1.9, 0.009, 0.1, 0.04, 3.9], "300 to 320": [0.5, 0.002, 0.0, 0.03, 1.2]}}, "dielectric_response": {"method": "Perturbation theory in r²SCAN+rVV10 by our DFT code, on one shifted k-point, with the ions' part from the harmonic modes at Γ. One soft mode can dominate that part in a cell, so these are medians over cells 2, 3, 4 and 6.", "known_error": "These weren't checked against measurements, and defect levels in a quenched cell's gap can inflate them. In 99 chalcogenide cells the electronic constant was a median 6% above that of a method in VASP, and the static one 9%. In cell 4, the program warned that the k-points may be too few for this response.", "electronic_dielectric_constant": 9.72, "static_dielectric_constant": 22.6, "mean_born_charges_e": {"Ag": 1.01, "Ge": 2.59, "Sb": 3.22, "Se": -1.74}}, "run_times": ["r²SCAN+rVV10 relaxation, perturbation theory and Allen–Feldman sums in our DFT code, 2 runs (100 atoms): 3,483 to 4,117 s each on 16 vCPUs (AMD EPYC).", "r²SCAN+rVV10 relaxation, perturbation theory with a field and Allen–Feldman sums in our DFT code, 4 runs (100 atoms): 3,061 to 4,400 s each on 16 vCPUs (AMD EPYC)."]}